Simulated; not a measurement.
{"formula": "Ta3Si2", "space_group": "P4/mbm", "property": "surface energy and work function", "of": {"face": "(1 1 0)", "termination": "half a plane of Ta2Si2, with Si at 1.21 Å beneath it as cut"}, "method": {"name": "r²SCAN on a slab", "program": "dft", "known_error": "In our r²SCAN tests, work functions were 0.2 eV too low on average and up to 0.7 (37 faces of 16 crystals), and five elements' mean surface energies within 21% of measurement; compounds' are untested."}, "notes": ["The surface stress is rough: in our test on one face of a metal, it went from 0.8 to 1.9 N/m with the mesh and the thickness.", "The cut leaves half of one plane on each side, and a face that ends in a whole plane can have very different values.", "The cut breaks 30.2 Ta–Si (2.63 to 2.67 Å), 30.2 Ta–Ta (3.03 to 3.50 Å) and 6.0 Si–Si (2.42 Å) bonds per nm², for the two new faces together.", "The slab is bare and stoichiometric. A learned potential (PET-OMat) chose its cut and starting positions, from which r²SCAN relaxed it. A reconstruction may have been missed, and no other thickness was tried.", "The values leave out spin–orbit coupling."], "values": {"surface_energy_J_per_m2": 2.54, "work_function_eV": 4.5, "tensile_surface_stress_averaged_over_directions_N_per_m": 2.9, "outer_atoms_move_out_from_slab_middle_A": {"Si": -0.08, "Ta": -0.36}}, "structure": {"cell": {"a": 6.68, "c": 3.5}, "sites": [["Ta", "2a", 0, 0, 0], ["Ta", "4h", 0.1707, 0.6707, 0.5], ["Si", "4g", 0.372, 0.872, 0]], "relaxed_in": "r²SCAN", "starting_structure": "a calculated one from the Open Quantum Materials Database", "slab": {"atoms": 30, "thickness_A": 14.2, "surface_cell": {"a": 3.5, "b": 9.45, "gamma": 90.0}}}, "ground_state": {"method": "r²SCAN", "program": "dft", "energy_above_hull_meV_per_atom": 44, "magnetic_order": "none"}, "notes_on_the_results": {"notes": ["Another cut of this face gives 2.5 J/m², as the mean of its two sides."]}, "run_times": {"this_property": ["The learned potential PET-OMat, first guess at the structure, which DFT may not use (10 atoms): 9 s on 4 vCPUs (Intel Xeon).", "The learned potential PET-OMat, screening and relaxations of candidate slabs, 4 runs (at most 112 atoms): from 34 s (1 face) to 3.2 min (11 faces) on 16 vCPUs (AMD EPYC), summing to 5.7 min.", "r²SCAN relaxation in a fixed cell, 5 runs (cell with vacuum): from 29 s (20 atoms, 66 k-points, 5 steps) to 56 s (50 atoms, 24 k-points, 5 steps) on 16 vCPUs (AMD EPYC), summing to 3.2 min.", "r²SCAN single point, 8 runs: from 10 s (10 atoms, 1,440 k-points) to 58 s (40 atoms, 80 k-points, cell with vacuum) on 16 vCPUs (AMD EPYC), summing to 4.2 min.", "r²SCAN single point (10 atoms, 1,458 k-points): 2.7 min on 4 vCPUs (AMD EPYC 7R43).", "Together these used 3.7 vCPU-hours.", "These runs were for 5 cuts of its faces together."]}}